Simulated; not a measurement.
{"step": "SiClF2* → SiClF* + F*", "face": "C49-TiSi₂(021)", "about": "Part of a network of reactions for the thermal atomic layer deposition of TiSi2 on itself. The slab was cut from the crystal at rev-vdW-DF2's lattice (a = 3.537, b = 13.585, c = 3.572 Å), and is 8.6 Å thick, with its lowest 56% of atoms held and Si outermost. In rev-vdW-DF2 it had the lowest surface energy, by only 0.1%, of 34 endings of 9 low-index faces that aren't polar, each in its smallest cell, at chemical potentials midway between those of the film's equilibria with its two neighbouring solids. In rev-vdW-DF2's tests of this slab with Cl, CO and an adatom, a finer k-mesh than the energies' moved an energy of adsorption by up to 0.010 eV (0.7%), a wider cell (where the site was the same) by 0.01 eV (0.8%), and more held layers by 0.04 eV (3.3%), where the percentages are of those energies' mean size. By rev-vdW-DF2's static energies this ending would take up more Si even at the film's Si-poor limit, so a lone fragment here binds to a face that would probably be partly covered. The solid TiSi2 of a cycle's reactions is the usual form, against which this one's static energy is -0.015 eV an atom in rev-vdW-DF2. The film is taken to be this form of the crystal, though it may grow in another, or be amorphous.", "method": "Plane-wave PAW DFT in our DFT code. rev-vdW-DF2 made the structures and vibrations, from starts that learned potentials proposed, and r²SCAN+rVV10, optB88-vdW and RPBE are single points on those structures. optB88-vdW is close kin to rev-vdW-DF2, so their agreement shows little, and RPBE has no dispersion, so it binds large fragments too weakly. A star marks what is adsorbed. Each fragment is alone in its cell on a clean face, where a film that grows is crowded and rough. Energies are electronic, with no zero-point energy unless they say so. The slab is Ti30Si60, with its lowest 50 atoms held, in a cell of 1.36 nm² by 25 Å, with a dipole correction. Its k-mesh is 2×2 shifted for structures and 3×3 for energies, which are extrapolated from a Gaussian smearing of 0.2 eV. Each energy had a search for lower electronic states. rev-vdW-DF2's also tested for a magnet, and the other methods have spin only where it found one. Wavenumbers are with the slab held still, so by the reduced mass the stretch of a bond to one of its atoms is too low, by up to about half where that atom is much the lighter. Reactants and products are each at their lowest found, and apart, from runs that aren't among those timed here. Atoms count as bonded within 1.22 times the sum of their covalent radii plus 0.1 Å, and hollows of different stacking aren't told apart.", "search": "The learned potential PET-MAD began 18 scans and 40 guesses with the bonds half made, and refined the lowest, which it also tried at 24 other places. Another learned potential climbed from 32 copies of the lowest tops. DFT tried 4 of the lowest paths, and a lower one may exist. Moves between sites and conformers are taken to be faster than the step. One calculator jumped between all these structures, which is the likely cause of any warning on its trajectory's energy.", "known_errors": ["Against 15 barriers of small molecules on Ru, Rh, Ir and NiAl, derived from measurements (three are those of functionals that match molecular beams, one of them RPBE), the mean absolute error was 0.41 eV (46% of the mean size) in rev-vdW-DF2, 0.50 (55%) in r²SCAN+rVV10, 0.35 (39%) in optB88-vdW and 0.16 (18%) in RPBE. On average rev-vdW-DF2 put the 7 from the gas 0.56 eV (77%) too low, the 5 splittings on the surface 0.29 eV (31%) too low and the 3 recombinations 0.28 eV (22%) too high. In rev-vdW-DF2, 29 differences between them of over 0.2 eV (0.87 on average) were 58% off, and 86% had the right sign. So rev-vdW-DF2 missed our pass mark (0.2 eV and 25%, with differences under 50% off and 85% right in sign). RPBE met it. Trends between faces are barely tested. No measured case had a halogen, a precursor or a large ligand, or was on Mo or a silicide.", "A random 162 steps were searched again on PET-MAD alone, about three times as hard and from another seed. In rev-vdW-DF2 its top was over 0.1 eV lower (about 14% of a typical barrier) in 24, and that much higher in 11. Only 10 of the lower ones were converged saddles that lead to the products, and those were at most 0.5 eV lower.", "As a test of the program alone, VASP made r²SCAN+rVV10 single points on the same structures for 1099 steps of smaller fragments without spin. Its barriers differed from our DFT code's by a mean 0.004 eV (0.6% of their mean size), and by at most 0.03."], "outcome": "The top is a saddle that was converged on DFT's forces, with a negative curvature along its mode. DFT relaxations from its two sides gave the structures before and after it. Those could stop at 0.05 eV/Å, so either may be a shelf and no true minimum.", "top_above_the_reactants_eV": {"rev-vdW-DF2": 0.64, "r²SCAN+rVV10": 0.81, "optB88-vdW": 0.7, "RPBE": 0.78, "range": "0.17 eV, 23% of their mean size (0.17 eV without RPBE)"}, "reaction_energy_eV": {"rev-vdW-DF2": 0.01, "r²SCAN+rVV10": -0.01, "optB88-vdW": 0.09, "RPBE": 0.1, "range": "0.11 eV, of values near zero (0.10 eV without RPBE)", "signs": "too near zero to tell"}, "rates": {"about": "By transition-state theory, at kT/h over the highest in free energy of the top and the two sides, with no tunnelling, diffusion or count of equivalent paths. Where two fragments meet, a constant is per site, and is to be multiplied by both coverages. The adsorbate's atoms vibrate harmonically on a rigid slab, with imaginary modes and those under 50 cm⁻¹ raised to that, which understates the entropy of what is loosely bound.", "°C": [200, 300, 400], "forward": {"rev-vdW-DF2_zero_point_change_to_the_top_eV": -0.04, "rev-vdW-DF2_prefactor_over_the_top_at_300_°C_per_s": "2.7e+12", "log10_rate_constant_per_s": {"rev-vdW-DF2": [5.9, 7.1, 7.9], "r²SCAN+rVV10": [4.2, 5.7, 6.7], "optB88-vdW": [5.4, 6.7, 7.5], "RPBE": [4.5, 5.9, 6.9], "range": [1.7, 1.4, 1.2], "range_without_RPBE": [1.7, 1.4, 1.2]}}, "backward": {"rev-vdW-DF2_zero_point_change_to_the_top_eV": -0.01, "rev-vdW-DF2_prefactor_over_the_top_at_300_°C_per_s": "5.9e+12", "log10_rate_constant_per_s": {"rev-vdW-DF2": [6.2, 7.3, 8.2], "r²SCAN+rVV10": [4.1, 5.7, 6.7], "optB88-vdW": [6.5, 7.6, 8.4], "RPBE": [5.7, 6.9, 7.8], "range": [2.4, 1.9, 1.7], "range_without_RPBE": [2.4, 1.9, 1.7]}}}, "in_rev-vdW-DF2": {"apart": {"SiClF2*": "Si to 1 Si", "F*": "F to 1 Si and 1 Ti", "SiClF*": "Si to 2 Si"}, "along_the_path": {"before": {"eV_against_the_top_on_the_structures_mesh": -0.02, "parting_F1–Si2_Å": 1.87, "bonded": "F to 1 Si; Si to 1 Si and 1 Ti"}, "top": {"eV_against_the_top_on_the_structures_mesh": 0.0, "parting_F1–Si2_Å": 2.14, "bonded": "F to 1 Si; Si to 2 Si and 1 Ti"}, "after": {"eV_against_the_top_on_the_structures_mesh": -0.1, "parting_F1–Si2_Å": 2.86, "bonded": "F to 1 Si; Si to 1 Si and 1 Ti"}}, "at_the_top": {"bonds_to_the_slab_Å": {"F1–Si(s)": [1.74], "Si2–Ti(s)": [2.5], "Si2–Si(s)": [2.83, 2.9]}, "own_bonds_Å": {"F1–Si2": 2.14, "Si2–F3": 1.61, "Si2–Cl4": 2.07}, "bader_charge_e": -0.9, "bader_charges_e": {"F1": -0.89, "Si2": 1.58, "F3": -0.87, "Cl4": -0.73}, "work_function_eV": {"clean": 4.95, "with_it": 5.19}, "d_band_centre_of_the_bonded_atoms_when_clean_eV": 1.01, "largest_move_of_a_slab_atom_Å": 0.16, "wavenumbers_cm-1": "80i 40 64 85 117 157 176 241 289 470 523 814", "structure_Å": "F1 0.00 0.00 1.37; Si2 1.75 1.23 1.36; F3 2.53 0.01 2.06; Cl4 1.25 2.40 3.00; Si(s) -0.02 -0.13 -0.37; Ti(s) 1.76 1.88 -1.06; Si(s) 4.20 2.03 0.01"}}, "run_times": ["a search for a fragment's poses with the learned potential PET-MAD (94 atoms): 521 s on 16 vCPUs (AMD EPYC).", "a search for a step's saddles with the learned potential PET-MAD (94 atoms): 1,745 s on 16 vCPUs (Intel Xeon).", "rev-vdW-DF2 search for a saddle and its ends in our DFT code, with the learned potential PET-MAD choosing the steps, 2 runs (94 atoms): 257 to 723 s each on 16 vCPUs (AMD EPYC).", "rev-vdW-DF2 relaxation of a slab in our DFT code (90 atoms): 52 s on 16 vCPUs (Intel Xeon).", "rev-vdW-DF2 single point on a slab in our DFT code, with a search for lower electronic states, 3 runs (90 to 94 atoms): 31 to 324 s each on 16 vCPUs (AMD EPYC, Intel Xeon).", "r²SCAN+rVV10 single point on a slab in our DFT code, with a search for lower electronic states, 2 runs (90 to 94 atoms): 119 to 139 s each on 16 vCPUs (AMD EPYC).", "optB88-vdW single point on a slab in our DFT code, with a search for lower electronic states, 2 runs (90 to 94 atoms): 33 to 69 s each on 16 vCPUs (AMD EPYC, Intel Xeon).", "RPBE single point on a slab in our DFT code, with a search for lower electronic states, 2 runs (90 to 94 atoms): 44 to 92 s each on 16 vCPUs (AMD EPYC, Intel Xeon).", "searches for saddles and their ends with a learned potential, and not DFT (94 atoms): 19 s on one shared H100.", "rev-vdW-DF2 force constants of an adsorbate by finite differences in our DFT code (94 atoms): 634 s on 16 vCPUs (Intel Xeon)."]}